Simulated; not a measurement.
{"formula": "BiMg2O2(PO4)", "space_group": "Cmcm", "property": "infrared spectrum", "method": {"name": "r²SCAN, from the harmonic vibrations at Γ and the Born charges", "program": "dft", "known_error": "In our tests of r²SCAN on 200 measured infrared and Raman lines of 41 crystals, half of the frequencies were within 1.6% and nine in ten within 7%, soft ones worst, but no intensity was compared with a measurement."}, "notes": ["By symmetry, the optical modes are 9Ag + 9B1g + 5B2g + 7B3g, seen in Raman spectra alone; 7B1u + 9B2u + 7B3u, seen in infrared spectra alone; and 4Au, seen in neither.", "The lines are at their harmonic, transverse frequencies. Stability away from Γ wasn't calculated. Intensities are areas, averaged over directions and for a mole of the formula as it's written. A relative one has the largest as 100, and is null where symmetry forbids the line. Brackets give the direction of the field that is absorbed. Only the main shares of the kinetic energy are given. A line with no motion named may still stretch bonds.", "The values leave out spin–orbit coupling.", "The remaining notes are on the crystal's structure and ground state.", "With spin–orbit coupling a gap in r²SCAN is usually too narrow, so it needn't be nearer the real one than the gap without."], "caution": "Some of these results are doubtful; see the notes after them.", "values": {"infrared_active_lines": 23, "strongest_line_cm-1": 322, "its_intensity_km_per_mol": 1020, "total_intensity_km_per_mol": 6626, "highest_polar_longitudinal_frequency_cm-1": 1158, "lines": [{"frequency_cm-1": 42, "symmetry": "B1g", "relative_intensity": null, "raman_active": true, "kinetic_energy": "O 67%, Bi 20%"}, {"frequency_cm-1": 45, "symmetry": "B3u (∥ a)", "relative_intensity": 8, "raman_active": false, "kinetic_energy": "O 73%, Bi 15%"}, {"frequency_cm-1": 75, "symmetry": "B1u (∥ c)", "relative_intensity": 8, "raman_active": false, "kinetic_energy": "O 51%, Bi 32%"}, {"frequency_cm-1": 91, "symmetry": "B1g", "relative_intensity": null, "raman_active": true, "kinetic_energy": "Bi 73%, O 24%"}, {"frequency_cm-1": 105, "symmetry": "B3g", "relative_intensity": null, "raman_active": true, "kinetic_energy": "O 56%, Bi 21%"}, {"frequency_cm-1": 106, "symmetry": "B1u (∥ c)", "relative_intensity": 0, "raman_active": false, "kinetic_energy": "O 88%", "motion": "turns PO₄ groups"}, {"frequency_cm-1": 125, "symmetry": "B2u (∥ b)", "relative_intensity": 4, "raman_active": false, "kinetic_energy": "Bi 39%, O 33%"}, {"frequency_cm-1": 149, "symmetry": "Ag", "relative_intensity": null, "raman_active": true, "kinetic_energy": "Bi 94%"}, {"frequency_cm-1": 151, "symmetry": "B3g", "relative_intensity": null, "raman_active": true, "kinetic_energy": "Bi 72%, O 27%"}, {"frequency_cm-1": 153, "symmetry": "B2g", "relative_intensity": null, "raman_active": true, "kinetic_energy": "O 53%, Mg 47%"}, {"frequency_cm-1": 181, "symmetry": "B1g", "relative_intensity": null, "raman_active": true, "kinetic_energy": "O 38%, Mg 32%, P 23%"}, {"frequency_cm-1": 182, "symmetry": "Au", "relative_intensity": null, "raman_active": false, "kinetic_energy": "O 100%", "motion": "turns PO₄ groups"}, {"frequency_cm-1": 185, "symmetry": "B3u (∥ a)", "relative_intensity": 0, "raman_active": false, "kinetic_energy": "O 45%, Mg 29%, Bi 20%"}, {"frequency_cm-1": 202, "symmetry": "B3g", "relative_intensity": null, "raman_active": true, "kinetic_energy": "O 77%, P 19%", "motion": "shifts PO₄ groups"}, {"frequency_cm-1": 208, "symmetry": "Ag", "relative_intensity": null, "raman_active": true, "kinetic_energy": "O 54%, P 31%", "motion": "shifts PO₄ groups"}, {"frequency_cm-1": 256, "symmetry": "B1u (∥ c)", "relative_intensity": 0, "raman_active": false, "kinetic_energy": "O 52%, Mg 41%"}, {"frequency_cm-1": 264, "symmetry": "B2g", "relative_intensity": null, "raman_active": true, "kinetic_energy": "O 90%", "motion": "turns PO₄ groups"}, {"frequency_cm-1": 284, "symmetry": "B1g", "relative_intensity": null, "raman_active": true, "kinetic_energy": "Mg 88%"}, {"frequency_cm-1": 317, "symmetry": "Au", "relative_intensity": null, "raman_active": false, "kinetic_energy": "Mg 93%"}, {"frequency_cm-1": 322, "symmetry": "B1u (∥ c)", "relative_intensity": 100, "raman_active": false, "kinetic_energy": "O 92%"}, {"frequency_cm-1": 323, "symmetry": "Ag", "relative_intensity": null, "raman_active": true, "kinetic_energy": "Mg 58%, O 39%"}, {"frequency_cm-1": 323, "symmetry": "B2u (∥ b)", "relative_intensity": 29, "raman_active": false, "kinetic_energy": "Mg 54%, O 41%"}, {"frequency_cm-1": 332, "symmetry": "B3u (∥ a)", "relative_intensity": 0, "raman_active": false, "kinetic_energy": "Mg 86%"}, {"frequency_cm-1": 354, "symmetry": "Au", "relative_intensity": null, "raman_active": false, "kinetic_energy": "O 96%"}, {"frequency_cm-1": 357, "symmetry": "B3g", "relative_intensity": null, "raman_active": true, "kinetic_energy": "Mg 78%, O 19%", "motion": "stretches Mg–O"}, {"frequency_cm-1": 361, "symmetry": "B1g", "relative_intensity": null, "raman_active": true, "kinetic_energy": "O 53%, Mg 35%", "motion": "stretches Mg–O"}, {"frequency_cm-1": 388, "symmetry": "B2g", "relative_intensity": null, "raman_active": true, "kinetic_energy": "O 66%, Mg 34%", "motion": "stretches Mg–O"}, {"frequency_cm-1": 389, "symmetry": "B2u (∥ b)", "relative_intensity": 4, "raman_active": false, "kinetic_energy": "Mg 80%, O 20%", "motion": "stretches Mg–O"}, {"frequency_cm-1": 394, "symmetry": "Ag", "relative_intensity": null, "raman_active": true, "kinetic_energy": "Mg 79%, O 17%"}, {"frequency_cm-1": 396, "symmetry": "B2u (∥ b)", "relative_intensity": 19, "raman_active": false, "kinetic_energy": "O 73%, Mg 27%", "motion": "bends PO₄ groups"}, {"frequency_cm-1": 401, "symmetry": "B3u (∥ a)", "relative_intensity": 65, "raman_active": false, "kinetic_energy": "Mg 67%, O 27%", "motion": "stretches Mg–O"}, {"frequency_cm-1": 406, "symmetry": "B2g", "relative_intensity": null, "raman_active": true, "kinetic_energy": "O 95%"}, {"frequency_cm-1": 409, "symmetry": "B1g", "relative_intensity": null, "raman_active": true, "kinetic_energy": "O 80%, Mg 19%"}, {"frequency_cm-1": 418, "symmetry": "B1u (∥ c)", "relative_intensity": 65, "raman_active": false, "kinetic_energy": "O 73%, Mg 26%", "motion": "stretches Mg–O"}, {"frequency_cm-1": 430, "symmetry": "Ag", "relative_intensity": null, "raman_active": true, "kinetic_energy": "O 78%, Mg 20%", "motion": "bends PO₄ groups"}, {"frequency_cm-1": 453, "symmetry": "B3u (∥ a)", "relative_intensity": 37, "raman_active": false, "kinetic_energy": "O 89%"}, {"frequency_cm-1": 474, "symmetry": "Au", "relative_intensity": null, "raman_active": false, "kinetic_energy": "O 97%", "motion": "bends PO₄ groups"}, {"frequency_cm-1": 484, "symmetry": "B3g", "relative_intensity": null, "raman_active": true, "kinetic_energy": "O 97%"}, {"frequency_cm-1": 487, "symmetry": "B2g", "relative_intensity": null, "raman_active": true, "kinetic_energy": "O 96%", "motion": "bends PO₄ groups"}, {"frequency_cm-1": 499, "symmetry": "B2u (∥ b)", "relative_intensity": 55, "raman_active": false, "kinetic_energy": "O 81%"}, {"frequency_cm-1": 531, "symmetry": "Ag", "relative_intensity": null, "raman_active": true, "kinetic_energy": "O 79%"}, {"frequency_cm-1": 545, "symmetry": "B1u (∥ c)", "relative_intensity": 0, "raman_active": false, "kinetic_energy": "O 62%, P 30%", "motion": "bends PO₄ groups"}, {"frequency_cm-1": 558, "symmetry": "B3g", "relative_intensity": null, "raman_active": true, "kinetic_energy": "O 67%, P 27%", "motion": "bends PO₄ groups"}, {"frequency_cm-1": 572, "symmetry": "B2u (∥ b)", "relative_intensity": 0, "raman_active": false, "kinetic_energy": "O 70%, P 21%", "motion": "bends PO₄ groups"}, {"frequency_cm-1": 587, "symmetry": "B1g", "relative_intensity": null, "raman_active": true, "kinetic_energy": "O 95%", "motion": "stretches Mg–O"}, {"frequency_cm-1": 599, "symmetry": "Ag", "relative_intensity": null, "raman_active": true, "kinetic_energy": "O 71%, Mg 17%", "motion": "stretches Mg–O"}, {"frequency_cm-1": 624, "symmetry": "B2u (∥ b)", "relative_intensity": 0, "raman_active": false, "kinetic_energy": "O 96%", "motion": "stretches Mg–O"}, {"frequency_cm-1": 631, "symmetry": "B3u (∥ a)", "relative_intensity": 16, "raman_active": false, "kinetic_energy": "O 70%, P 27%", "motion": "bends PO₄ groups"}, {"frequency_cm-1": 648, "symmetry": "B1g", "relative_intensity": null, "raman_active": true, "kinetic_energy": "O 70%, P 20%", "motion": "bends PO₄ groups"}, {"frequency_cm-1": 959, "symmetry": "B1u (∥ c)", "relative_intensity": 90, "raman_active": false, "kinetic_energy": "O 56%, P 44%", "motion": "stretches P–O antisymmetrically"}, {"frequency_cm-1": 973, "symmetry": "B2u (∥ b)", "relative_intensity": 14, "raman_active": false, "kinetic_energy": "O 90%", "motion": "stretches P–O"}, {"frequency_cm-1": 983, "symmetry": "Ag", "relative_intensity": null, "raman_active": true, "kinetic_energy": "O 92%", "motion": "stretches P–O"}, {"frequency_cm-1": 983, "symmetry": "B3g", "relative_intensity": null, "raman_active": true, "kinetic_energy": "O 57%, P 43%", "motion": "stretches P–O antisymmetrically"}, {"frequency_cm-1": 1087, "symmetry": "Ag", "relative_intensity": null, "raman_active": true, "kinetic_energy": "O 68%, P 32%", "motion": "stretches P–O antisymmetrically"}, {"frequency_cm-1": 1094, "symmetry": "B2u (∥ b)", "relative_intensity": 58, "raman_active": false, "kinetic_energy": "O 71%, P 28%", "motion": "stretches P–O antisymmetrically"}, {"frequency_cm-1": 1105, "symmetry": "B3u (∥ a)", "relative_intensity": 77, "raman_active": false, "kinetic_energy": "O 63%, P 37%", "motion": "stretches P–O antisymmetrically"}, {"frequency_cm-1": 1140, "symmetry": "B1g", "relative_intensity": null, "raman_active": true, "kinetic_energy": "O 60%, P 40%", "motion": "stretches P–O antisymmetrically"}]}, "structure": {"cell": {"a": 7.802, "b": 11.939, "c": 5.285}, "sites": [["Bi", "4c", 0, 0.0969, 0.25], ["Mg", "8g", 0.1954, 0.4037, 0.25], ["P", "4c", 0, 0.698, 0.25], ["O", "8e", 0.1712, 0, 0], ["O", "8f", 0, 0.3764, 0.5079], ["O", "8g", 0.1622, 0.7691, 0.25]], "relaxed_in": "r²SCAN", "starting_structure": "a calculated one from the Materials Project"}, "ground_state": {"method": "r²SCAN", "program": "dft", "energy_above_hull_meV_per_atom": 0, "magnetic_order": "none"}, "notes_on_the_results": {"notes": ["The second strongest line, at 959 cm⁻¹, is 90% as strong as the strongest, so a small error could make them change places.", "The Born charges, as means over directions and each element's atoms, are 3.42 for Bi, 2.18 for Mg, 3.37 for P and −1.86 for O.", "The remaining notes are on the crystal's structure and ground state.", "Without spin–orbit coupling, a wide gap in r²SCAN of an oxide of Bi is typically within about 10% of the measured edge of absorption."]}, "run_times": {"this_property": ["r²SCAN DFPT Γ-point phonons, permittivity and Born charges with their ground state (20 atoms, 48 k-points, further k-points of its own for the field's response): 66 s on 16 vCPUs (Intel Xeon)."]}}